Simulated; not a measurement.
{"material": "amorphous SiO₂/largely crystalline HfO₂ with an oxide layer of Ba, at 3.6×10¹⁴ cations/cm²", "family": "thinner and thicker dipole layers between amorphous silica and largely crystalline hafnia", "design": {"dopant": "Ba", "codopant": null, "share": 50, "cations": 4}, "added_cations_1e14_per_cm2": {"Ba": 3.63}, "method": "Learned potentials made this structure. NEP89 quenched the two films, and PET-MAD relaxed them, and then, with every mass set to 25 u, melted the middle of the stack at 5000 K, held it at 3200 K for 4.5 ps, cooled it to 1400 K in 9 ps and then to 100 K, and relaxed it. r²SCAN at 500 eV (PAW, Γ point, dipole correction) then relaxed it for up to 12 steps, towards 0.12 eV/Å. Atoms tagged 0 stayed where the potentials put them, and those tagged 2 moved as one body. The undoped stacks' and crystalline oxides' values were calculated beforehand in the DFT code, with the same PAW files. A threshold shift is the vacuum step of a blank, which is the same stack with a layer of HfO₂, less this stack's. The blank's layer has as many cations as this one. What HSE06 adds to the blank is taken from a blank with eight. No cell was tested for whether bonds still join the silica to the hafnia.", "check_against_measurements": "At this dose the method failed its check. With La, Al and Y, mean shifts from the blank were 0.165 V off, where predicting no shift gives 0.166, though the three came out in the measured order. From the stack with no layer, which wasn't the check's zero, they were 0.05 V off. The measured values were interpolated or scaled from other doses, and the other elements and quantities are unchecked at this one. No measured shift was compared for Ba.", "limits": "There is no silicon channel, gate metal or fixed charge, and the layer was put at the interface by hand. The potentials have no explicit long-range electrostatics. PET-MAD's energies favour large dipoles more than r²SCAN's do, so it probably exaggerates differences between layers. The slab's free faces can set its gap. The melt's height is fixed by an assumed volume for each oxide, which the added thickness mostly repeats.", "note": "This is one small glass. Its step scatters from glass to glass by 0.6 to 1.2 V, depending on the layer, so only the mean of many is a prediction. A state's shares are as the DFT code divides it among the atoms, and another division would give other shares.", "zero_of_the_shifts": "The blank only adds HfO₂ to HfO₂, which should shift nothing, yet its vacuum step lies 0.21 ± 0.05 V from that of the stack with no layer, for an unknown cause. So the zero of these shifts is unsure by about that much, and those from the blank were mostly more negative than the measured ones.", "threshold_shift_of_all_cells_V": {"mean": -0.871, "standard_error": 0.087, "cells": 127, "mean_from_the_stack_with_no_layer": -0.658}, "r2SCAN": {"vacuum_step_hafnia_less_silica_eV": -2.626, "slab_gap_eV": 2.822, "highest_filled_state_shares": {"Si": 0.05, "O": 0.94, "Hf": 0.0, "Ba": 0.01}, "lowest_empty_state_shares": {"Si": 0.0, "O": 0.4, "Hf": 0.6, "Ba": 0.0}, "threshold_shift_V": 1.292, "largest_force_left_eV_per_angstrom": 0.055, "dopants": {"Ba": {"effective_coordination_number": 4.84, "oxygen_bond_angstrom": 2.655, "share_of_its_oxygens_on_Si": 0.83, "share_of_its_oxygens_on_Hf": 0.44}}, "Si_O_Si_bridges": 42, "oxygens_on_one_Si": 12, "O_O_bonds": 0}, "structure_from_the_learned_potentials": {"cell_angstrom": [10.5, 10.5, 28.0], "elements": "Si O O Si Si O O O O Si O O O Si O Si O Si O O O O Si O Si Si Si Si O O Si O O O Si Si Si Si O O O O Si O O O Si O O O O O O O O Si O O O O O O O O O Si O Si O Si O Si O O O Hf O O Hf O Hf Hf Hf O O Hf Hf O Hf O O O Hf O Hf O O O O O Hf Hf O O Hf O Hf O O O O O O Hf Hf O O Hf O O O O O Hf O Hf O O O Hf O Hf O O O Hf Hf O O Hf O O O O Ba O O O O Ba Ba Ba", "tags": "01111010111010101101110001110011001101001000010100111111110111100010000121221121212121122221121111212221221111211112212212112222221221121211212111111111", "positions_angstrom": [[6.169, 8.598, 8.392], [7.483, 2.273, 11.115], [9.513, 3.181, 9.465], [1.352, 7.935, 9.698], [7.289, 3.507, 15.593], [3.147, 6.063, 6.633], [1.557, 4.652, 11.788], [7.966, 6.501, 5.889], [5.594, 8.153, 9.848], [7.52, 0.529, 14.567], [5.9, 4.315, 15.551], [3.481, 0.656, 8.052], [7.129, 2.144, 14.744], [1.668, 5.991, 7.323], [9.879, 8.601, 13.055], [1.436, 3.488, 6.024], [2.15, 9.432, 12.685], [7.969, 0.743, 11.288], [7.749, 8.847, 8.583], [9.804, 5.982, 12.583], [4.959, 1.39, 10.036], [2.479, 9.075, 10.006], [9.06, 3.06, 6.369], [9.16, 4.525, 7.014], [2.323, 1.757, 8.24], [8.484, 3.526, 10.69], [9.981, 7.509, 11.943], [0.09, 4.568, 12.515], [2.502, 4.258, 5.011], [5.231, 5.897, 5.233], [9.039, 8.04, 9.165], [7.643, 4.828, 10.568], [0.892, 1.212, 8.762], [1.892, 6.64, 8.803], [5.845, 8.931, 11.284], [1.717, 4.149, 14.85], [6.396, 6.218, 6.377], [2.881, 9.901, 11.365], [6.425, 4.864, 7.314], [9.197, 1.808, 7.403], [8.729, 0.123, 15.566], [5.918, 7.503, 7.232], [6.14, 3.351, 6.737], [2.119, 2.193, 6.688], [5.834, 2.175, 7.807], [2.878, 2.842, 9.308], [3.899, 4.96, 5.66], [4.46, 9.704, 11.666], [10.445, 3.09, 5.429], [4.702, 3.563, 5.988], [0.893, 7.349, 11.126], [1.742, 5.543, 15.679], [9.558, 3.485, 11.948], [6.931, 10.092, 10.92], [3.943, 5.948, 12.389], [3.649, 2.183, 10.585], [2.678, 1.045, 11.243], [9.198, 0.708, 10.131], [7.493, 2.953, 5.854], [3.978, 3.391, 11.595], [8.834, 7.681, 10.743], [0.05, 8.69, 9.033], [2.03, 3.024, 15.946], [9.209, 6.753, 8.221], [0.376, 6.528, 6.402], [5.028, 0.92, 8.471], [8.098, 0.52, 12.993], [9.854, 1.72, 8.885], [5.696, 10.062, 7.971], [9.309, 6.097, 6.772], [1.32, 4.409, 7.384], [3.116, 4.615, 12.305], [7.409, 10.143, 21.172], [3.942, 8.649, 17.173], [2.155, 2.407, 22.937], [5.66, 3.779, 21.462], [8.632, 4.371, 15.483], [5.604, 6.228, 19.187], [3.911, 6.362, 22.565], [0.4, 8.812, 17.292], [2.159, 3.777, 21.464], [5.75, 9.716, 17.199], [9.158, 9.029, 21.464], [4.48, 0.737, 17.669], [5.662, 5.217, 22.988], [7.535, 2.109, 18.971], [0.462, 7.605, 18.896], [7.408, 7.617, 20.98], [0.411, 6.364, 22.565], [0.406, 7.616, 20.98], [9.159, 7.658, 22.938], [5.686, 8.773, 19.183], [2.105, 10.073, 17.37], [5.661, 10.467, 22.987], [2.324, 4.662, 17.429], [2.158, 1.008, 18.902], [9.429, 6.342, 18.583], [9.268, 1.04, 19.098], [2.156, 7.657, 22.94], [2.995, 4.0, 13.836], [2.158, 9.028, 21.466], [7.411, 6.364, 22.564], [3.904, 7.616, 20.981], [7.509, 8.585, 17.226], [0.409, 1.114, 22.562], [0.409, 10.141, 21.174], [0.465, 2.185, 18.77], [7.309, 5.841, 17.447], [0.353, 3.886, 17.607], [2.232, 8.779, 19.295], [0.405, 2.365, 20.978], [4.02, 5.944, 17.262], [8.99, 3.579, 19.282], [9.035, 4.698, 17.487], [7.412, 7.373, 18.818], [9.159, 10.467, 22.988], [3.902, 2.365, 20.979], [5.591, 4.788, 17.677], [0.411, 4.893, 21.175], [2.16, 10.466, 22.988], [1.977, 6.29, 18.68], [5.656, 2.408, 22.933], [2.217, 3.505, 19.31], [3.893, 7.392, 18.777], [2.162, 5.216, 22.989], [3.91, 1.114, 22.563], [9.156, 2.408, 22.934], [3.909, 4.892, 21.174], [5.657, 7.658, 22.936], [9.159, 3.779, 21.462], [7.403, 3.202, 17.255], [7.41, 1.115, 22.561], [3.908, 10.141, 21.174], [7.171, 0.507, 17.89], [4.012, 3.431, 17.416], [5.658, 9.029, 21.464], [3.83, 2.149, 18.917], [7.405, 2.368, 20.977], [5.715, 3.275, 19.304], [9.138, 10.109, 17.548], [9.16, 5.217, 22.988], [9.126, 8.798, 19.315], [7.41, 4.894, 21.172], [6.148, 10.291, 15.151], [6.705, 5.66, 12.592], [6.133, 8.028, 12.553], [0.388, 3.94, 13.987], [2.539, 10.391, 15.545], [0.341, 0.824, 17.221], [4.17, 1.878, 15.008], [3.723, 7.99, 13.996], [0.365, 0.197, 13.884]]}, "structure_after_r2SCAN": {"cell_angstrom": [10.5, 10.5, 28.0], "elements": "Si O O Si Si O O O O Si O O O Si O Si O Si O O O O Si O Si Si Si Si O O Si O O O Si Si Si Si O O O O Si O O O Si O O O O O O O O Si O O O O O O O O O Si O Si O Si O Si O O O Hf O O Hf O Hf Hf Hf O O Hf Hf O Hf O O O Hf O Hf O O O O O Hf Hf O O Hf O Hf O O O O O O Hf Hf O O Hf O O O O O Hf O Hf O O O Hf O Hf O O O Hf Hf O O Hf O O O O Ba O O O O Ba Ba Ba", "tags": "01111010111010101101110001110011001101001000010100111111110111100010000121221121212121122221121111212221221111211112212212112222221221121211212111111111", "positions_angstrom": [[6.169, 8.598, 8.392], [7.515, 2.402, 10.938], [9.667, 3.2, 9.464], [1.363, 7.96, 9.654], [7.633, 4.036, 15.303], [3.147, 6.063, 6.633], [1.551, 4.7, 11.612], [7.966, 6.501, 5.889], [5.651, 8.177, 9.881], [7.801, 1.024, 14.39], [6.244, 4.852, 15.236], [3.481, 0.656, 8.052], [7.468, 2.66, 14.469], [1.668, 5.991, 7.323], [9.912, 8.775, 12.963], [1.436, 3.488, 6.024], [2.224, 9.327, 12.634], [7.995, 0.877, 11.19], [7.749, 8.847, 8.583], [9.879, 6.103, 12.594], [4.947, 1.401, 10.037], [2.501, 9.1, 9.941], [9.06, 3.06, 6.369], [9.16, 4.525, 7.014], [2.323, 1.757, 8.24], [8.573, 3.634, 10.584], [10.008, 7.617, 11.92], [0.131, 4.682, 12.444], [2.502, 4.258, 5.011], [5.231, 5.897, 5.233], [9.047, 8.048, 9.145], [7.798, 4.948, 10.312], [0.892, 1.212, 8.762], [1.892, 6.64, 8.803], [5.89, 9.02, 11.283], [1.884, 4.494, 14.703], [6.396, 6.218, 6.377], [2.912, 9.87, 11.321], [6.425, 4.864, 7.314], [9.197, 1.808, 7.403], [9.029, 0.667, 15.373], [5.918, 7.503, 7.232], [6.14, 3.351, 6.737], [2.119, 2.193, 6.688], [5.834, 2.175, 7.807], [2.867, 2.844, 9.315], [3.899, 4.96, 5.66], [4.491, 9.766, 11.607], [10.445, 3.09, 5.429], [4.702, 3.563, 5.988], [0.905, 7.413, 11.093], [1.888, 5.954, 15.432], [9.535, 3.627, 11.939], [6.944, 10.21, 10.944], [3.98, 6.081, 11.846], [3.624, 2.166, 10.58], [2.657, 1.026, 11.261], [9.207, 0.72, 10.076], [7.493, 2.953, 5.854], [3.939, 3.368, 11.612], [8.84, 7.72, 10.732], [0.054, 8.707, 9.0], [2.362, 3.473, 15.84], [9.209, 6.753, 8.221], [0.376, 6.528, 6.402], [5.028, 0.92, 8.471], [8.292, 0.796, 12.843], [9.854, 1.72, 8.885], [5.696, 10.062, 7.971], [9.309, 6.097, 6.772], [1.32, 4.409, 7.384], [3.134, 4.775, 12.036], [7.763, 10.672, 20.894], [4.257, 9.18, 16.903], [2.509, 2.937, 22.659], [6.013, 4.308, 21.184], [8.979, 4.891, 15.228], [5.923, 6.764, 18.876], [4.265, 6.892, 22.287], [0.744, 9.355, 17.016], [2.512, 4.307, 21.186], [6.057, 10.257, 16.956], [9.512, 9.559, 21.186], [4.731, 1.251, 17.376], [6.015, 5.747, 22.71], [7.866, 2.675, 18.695], [0.808, 8.153, 18.614], [7.761, 8.147, 20.702], [0.765, 6.894, 22.287], [0.76, 8.146, 20.702], [9.512, 8.188, 22.66], [6.006, 9.307, 18.934], [2.457, 10.646, 17.082], [6.014, 10.997, 22.709], [2.672, 5.196, 17.177], [2.492, 1.576, 18.634], [9.772, 6.904, 18.293], [9.597, 1.603, 18.831], [2.51, 8.187, 22.662], [3.15, 4.497, 13.673], [2.512, 9.558, 21.188], [7.764, 6.893, 22.286], [4.257, 8.146, 20.703], [7.831, 9.129, 16.983], [0.763, 1.644, 22.284], [0.762, 10.671, 20.896], [0.803, 2.723, 18.481], [7.655, 6.382, 17.177], [0.685, 4.456, 17.396], [2.574, 9.325, 19.032], [0.759, 2.895, 20.7], [4.339, 6.497, 16.925], [9.308, 4.141, 19.009], [9.375, 5.249, 17.204], [7.762, 7.906, 18.535], [9.512, 10.997, 22.71], [4.256, 2.895, 20.701], [5.927, 5.341, 17.361], [0.764, 5.423, 20.897], [2.513, 10.996, 22.71], [2.327, 6.84, 18.407], [6.01, 2.938, 22.655], [2.586, 4.058, 19.034], [4.222, 7.936, 18.495], [2.515, 5.745, 22.711], [4.263, 1.644, 22.285], [9.51, 2.938, 22.656], [4.263, 5.422, 20.896], [6.01, 8.188, 22.658], [9.513, 4.309, 21.184], [7.717, 3.74, 16.965], [7.763, 1.645, 22.283], [4.262, 10.671, 20.896], [7.455, 1.044, 17.693], [4.378, 3.984, 17.141], [6.012, 9.559, 21.186], [4.176, 2.7, 18.629], [7.758, 2.898, 20.699], [6.06, 3.829, 19.034], [9.474, 10.655, 17.318], [9.514, 5.747, 22.71], [9.48, 9.342, 19.054], [7.764, 5.424, 20.894], [6.429, 10.847, 14.981], [6.652, 5.785, 12.2], [6.17, 8.148, 12.576], [0.582, 4.049, 13.887], [2.803, 10.946, 15.251], [0.662, 1.36, 16.971], [4.445, 2.331, 14.662], [3.803, 7.888, 13.901], [0.562, 0.389, 13.583]]}, "run_times": ["melt and quench of 2 cells with the learned potential PET-MAD, 64 runs (152 atoms): 2,449 to 5,325 s each on 4 vCPUs (AMD EPYC, Intel Xeon).", "r²SCAN relaxation, 127 runs (152 atoms): 85 to 1,193 s each on 16 vCPUs (AMD EPYC, Intel Xeon).", "HSE06 single point, 4 runs (152 atoms): 328 to 542 s each on 16 vCPUs (AMD EPYC)."]}